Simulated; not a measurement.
{"formula": "K2UGeO6", "space_group": "P4_2/m", "property": "band gap", "method": {"name": "HSE06, without phonons or spin–orbit coupling, but for the values that name the coupling", "program": "dft"}, "notes": ["The change that spin–orbit coupling makes to the gap is from HSE06 made self-consistent with it."], "structure": {"cell": {"a": 5.772, "c": 9.747}, "sites": [["K", "2c", 0, 0.5, 0], ["K", "2e", 0, 0, 0.25], ["U", "2d", 0, 0.5, 0.5], ["Ge", "2f", 0.5, 0.5, 0.25], ["O", "4j", 0.2056, 0.1197, 0], ["O", "8k", 0.2657, 0.3852, 0.3447]], "relaxed_in": "r²SCAN", "starting_structure": "a calculated one from the Open Quantum Materials Database"}, "values": {"band_gap_eV": 4.31, "gap_type": "indirect", "valence_top_at": "Z", "conduction_bottom_at": "M", "least_direct_gap_eV": 4.34, "least_direct_gap_at": "Z", "band_gap_with_spin_orbit_eV": 4.07, "gap_type_with_spin_orbit": "direct, or nearly so", "least_direct_gap_with_spin_orbit_eV": 4.07}, "ground_state": {"method": "r²SCAN", "program": "dft", "energy_above_hull_meV_per_atom": 0, "band_gap_eV": 2.55, "band_gap_with_spin_orbit_eV": 2.28, "magnetic_order": "none"}, "notes_on_the_results": {"notes": ["A uranyl group also absorbs light from about 2.5 eV (Skrodzki et al., 2018, Sci. Rep. 8, 11629), by an excitation within the group, which a band gap leaves out."]}, "run_times": {"this_property": ["HSE06 single point (20 atoms, 32 k-points): 66 s on 16 vCPUs (AMD EPYC).", "HSE06 single point with band energies (20 atoms, 18 k-points, bands at 2 k-points): 57 s on 16 vCPUs (AMD EPYC).", "HSE06+SOC single point with band energies (20 atoms, 18 k-points, bands at 2 k-points): 2.6 min on 32 vCPUs (AMD EPYC).", "Together these used 1.9 vCPU-hours."]}}